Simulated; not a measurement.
{"formula": "Y4CoCr3O12", "space_group": "P-1", "property": "infrared spectrum", "method": {"name": "r²SCAN+U (U = 2.3 eV on Co and 1 eV on Cr), from the harmonic vibrations at Γ and the Born charges, with those charges from Berry phases, and with the electronic permittivity in HSE06", "program": "dft", "known_error": "In our tests of r²SCAN on 200 measured infrared and Raman lines of 41 crystals, half of the frequencies were within 1.6% and nine in ten within 7%, soft ones worst, but no intensity was compared with a measurement; none of those tests was on a magnet."}, "notes": ["In our tests HSE06's electronic permittivity was 5% below the measured one in MnO, and 7 to 25% below PBEsol+U's in four oxides.", "By symmetry, the optical modes are 24Ag, seen in Raman spectra alone; and 33Au, seen in infrared spectra alone.", "Only a few kinds of bond are examined in naming a mode's motion, so it may also stretch others.", "The lines are at their harmonic, transverse frequencies. Stability away from Γ wasn't calculated. Intensities are areas, averaged over directions and for a mole of the formula as it's written. A relative one has the largest as 100, and is null where symmetry forbids the line. Only the main shares of the kinetic energy are given.", "The remaining notes are on the crystal's structure and ground state.", "In our tests on oxides, the gap in r²SCAN with a U missed measured ones by 0.5 eV on average, and was about as often too wide as too narrow.", "r²SCAN+U can choose the wrong magnetic order, or give one to a crystal that really has none."], "caution": "Some of these results are doubtful; see the notes after them.", "structure": {"cell": {"a": 5.223, "b": 5.51, "c": 7.506, "alpha": 90.28, "beta": 90.11, "gamma": 90.1}, "sites": [["Y", "2i", 0.0164, 0.4309, 0.2478], ["Y", "2i", 0.4806, 0.9334, 0.2481], ["Co", "1a", 0, 0, 0], ["Cr", "1b", 0, 0, 0.5], ["Cr", "1e", 0.5, 0.5, 0], ["Cr", "1h", 0.5, 0.5, 0.5], ["O", "2i", 0.105, 0.9664, 0.7539], ["O", "2i", 0.1921, 0.7017, 0.0529], ["O", "2i", 0.1926, 0.6978, 0.4471], ["O", "2i", 0.3017, 0.197, 0.0531], ["O", "2i", 0.3065, 0.1976, 0.4462], ["O", "2i", 0.3969, 0.4658, 0.7505]], "relaxed_in": "r²SCAN+U (U = 2.3 eV on Co and 1 eV on Cr)", "starting_structure": "a guess, made by putting other elements into another crystal's structure, and relaxing or resizing it with learned potentials"}, "values": {"infrared_active_lines": 33, "strongest_line_cm-1": 415, "its_intensity_km_per_mol": 2356, "total_intensity_km_per_mol": 17530, "highest_polar_longitudinal_frequency_cm-1": 720, "lines": [{"frequency_cm-1": 114, "symmetry": "Au", "relative_intensity": 0, "raman_active": false, "kinetic_energy": "Y 73%, O 16%"}, {"frequency_cm-1": 145, "symmetry": "Ag", "relative_intensity": null, "raman_active": true, "kinetic_energy": "Y 95%"}, {"frequency_cm-1": 150, "symmetry": "Ag", "relative_intensity": null, "raman_active": true, "kinetic_energy": "Y 93%"}, {"frequency_cm-1": 156, "symmetry": "Au", "relative_intensity": 2, "raman_active": false, "kinetic_energy": "Y 76%"}, {"frequency_cm-1": 172, "symmetry": "Au", "relative_intensity": 0, "raman_active": false, "kinetic_energy": "Y 74%, Cr 16%"}, {"frequency_cm-1": 174, "symmetry": "Ag", "relative_intensity": null, "raman_active": true, "kinetic_energy": "Y 93%"}, {"frequency_cm-1": 182, "symmetry": "Ag", "relative_intensity": null, "raman_active": true, "kinetic_energy": "Y 75%, O 25%"}, {"frequency_cm-1": 192, "symmetry": "Au", "relative_intensity": 30, "raman_active": false, "kinetic_energy": "O 44%, Y 27%, Cr 20%"}, {"frequency_cm-1": 194, "symmetry": "Ag", "relative_intensity": null, "raman_active": true, "kinetic_energy": "Y 71%, O 29%"}, {"frequency_cm-1": 197, "symmetry": "Au", "relative_intensity": 4, "raman_active": false, "kinetic_energy": "O 34%, Cr 34%, Y 24%"}, {"frequency_cm-1": 208, "symmetry": "Au", "relative_intensity": 43, "raman_active": false, "kinetic_energy": "Y 46%, O 26%"}, {"frequency_cm-1": 211, "symmetry": "Au", "relative_intensity": 15, "raman_active": false, "kinetic_energy": "Cr 43%, Y 22%, Co 18%"}, {"frequency_cm-1": 219, "symmetry": "Ag", "relative_intensity": null, "raman_active": true, "kinetic_energy": "Y 95%"}, {"frequency_cm-1": 237, "symmetry": "Au", "relative_intensity": 26, "raman_active": false, "kinetic_energy": "Y 48%, Cr 26%"}, {"frequency_cm-1": 257, "symmetry": "Au", "relative_intensity": 0, "raman_active": false, "kinetic_energy": "Cr 59%, Co 24%, O 16%"}, {"frequency_cm-1": 267, "symmetry": "Ag", "relative_intensity": null, "raman_active": true, "kinetic_energy": "O 78%, Y 22%"}, {"frequency_cm-1": 283, "symmetry": "Ag", "relative_intensity": null, "raman_active": true, "kinetic_energy": "O 82%, Y 18%"}, {"frequency_cm-1": 286, "symmetry": "Au", "relative_intensity": 3, "raman_active": false, "kinetic_energy": "Cr 46%, O 35%, Co 19%"}, {"frequency_cm-1": 304, "symmetry": "Au", "relative_intensity": 0, "raman_active": false, "kinetic_energy": "O 77%, Cr 19%"}, {"frequency_cm-1": 316, "symmetry": "Ag", "relative_intensity": null, "raman_active": true, "kinetic_energy": "O 96%"}, {"frequency_cm-1": 329, "symmetry": "Au", "relative_intensity": 7, "raman_active": false, "kinetic_energy": "Cr 37%, O 36%"}, {"frequency_cm-1": 331, "symmetry": "Au", "relative_intensity": 11, "raman_active": false, "kinetic_energy": "O 36%, Cr 33%, Co 18%"}, {"frequency_cm-1": 332, "symmetry": "Ag", "relative_intensity": null, "raman_active": true, "kinetic_energy": "O 94%"}, {"frequency_cm-1": 339, "symmetry": "Au", "relative_intensity": 11, "raman_active": false, "kinetic_energy": "O 75%, Cr 18%"}, {"frequency_cm-1": 342, "symmetry": "Ag", "relative_intensity": null, "raman_active": true, "kinetic_energy": "O 99%"}, {"frequency_cm-1": 353, "symmetry": "Au", "relative_intensity": 22, "raman_active": false, "kinetic_energy": "Cr 55%, O 32%"}, {"frequency_cm-1": 363, "symmetry": "Au", "relative_intensity": 6, "raman_active": false, "kinetic_energy": "Cr 46%, O 36%, Co 15%"}, {"frequency_cm-1": 369, "symmetry": "Au", "relative_intensity": 2, "raman_active": false, "kinetic_energy": "Cr 64%, Co 23%"}, {"frequency_cm-1": 379, "symmetry": "Au", "relative_intensity": 7, "raman_active": false, "kinetic_energy": "Cr 45%, O 37%"}, {"frequency_cm-1": 384, "symmetry": "Au", "relative_intensity": 11, "raman_active": false, "kinetic_energy": "O 52%, Cr 35%"}, {"frequency_cm-1": 387, "symmetry": "Ag", "relative_intensity": null, "raman_active": true, "kinetic_energy": "O 97%"}, {"frequency_cm-1": 405, "symmetry": "Ag", "relative_intensity": null, "raman_active": true, "kinetic_energy": "O 89%"}, {"frequency_cm-1": 415, "symmetry": "Au", "relative_intensity": 100, "raman_active": false, "kinetic_energy": "O 52%, Cr 40%"}, {"frequency_cm-1": 422, "symmetry": "Ag", "relative_intensity": null, "raman_active": true, "kinetic_energy": "O 95%"}, {"frequency_cm-1": 435, "symmetry": "Au", "relative_intensity": 15, "raman_active": false, "kinetic_energy": "O 49%, Cr 37%"}, {"frequency_cm-1": 441, "symmetry": "Au", "relative_intensity": 12, "raman_active": false, "kinetic_energy": "O 77%, Cr 18%"}, {"frequency_cm-1": 466, "symmetry": "Au", "relative_intensity": 70, "raman_active": false, "kinetic_energy": "O 77%, Cr 16%"}, {"frequency_cm-1": 478, "symmetry": "Au", "relative_intensity": 95, "raman_active": false, "kinetic_energy": "O 75%, Cr 21%", "motion": "stretches Cr–O"}, {"frequency_cm-1": 483, "symmetry": "Ag", "relative_intensity": null, "raman_active": true, "kinetic_energy": "O 100%"}, {"frequency_cm-1": 488, "symmetry": "Ag", "relative_intensity": null, "raman_active": true, "kinetic_energy": "O 100%"}, {"frequency_cm-1": 496, "symmetry": "Au", "relative_intensity": 58, "raman_active": false, "kinetic_energy": "O 78%"}, {"frequency_cm-1": 501, "symmetry": "Ag", "relative_intensity": null, "raman_active": true, "kinetic_energy": "O 98%"}, {"frequency_cm-1": 518, "symmetry": "Au", "relative_intensity": 3, "raman_active": false, "kinetic_energy": "O 91%", "motion": "stretches Cr–O and Co–O"}, {"frequency_cm-1": 518, "symmetry": "Ag", "relative_intensity": null, "raman_active": true, "kinetic_energy": "O 100%", "motion": "stretches Cr–O and Co–O"}, {"frequency_cm-1": 522, "symmetry": "Au", "relative_intensity": 3, "raman_active": false, "kinetic_energy": "O 95%"}, {"frequency_cm-1": 534, "symmetry": "Au", "relative_intensity": 6, "raman_active": false, "kinetic_energy": "O 88%", "motion": "stretches Cr–O"}, {"frequency_cm-1": 543, "symmetry": "Ag", "relative_intensity": null, "raman_active": true, "kinetic_energy": "O 100%"}, {"frequency_cm-1": 545, "symmetry": "Au", "relative_intensity": 27, "raman_active": false, "kinetic_energy": "O 90%", "motion": "stretches Cr–O and Co–O"}, {"frequency_cm-1": 550, "symmetry": "Au", "relative_intensity": 48, "raman_active": false, "kinetic_energy": "O 90%", "motion": "stretches Cr–O"}, {"frequency_cm-1": 550, "symmetry": "Ag", "relative_intensity": null, "raman_active": true, "kinetic_energy": "O 100%", "motion": "stretches Cr–O"}, {"frequency_cm-1": 568, "symmetry": "Au", "relative_intensity": 28, "raman_active": false, "kinetic_energy": "O 87%", "motion": "stretches Cr–O"}, {"frequency_cm-1": 574, "symmetry": "Au", "relative_intensity": 24, "raman_active": false, "kinetic_energy": "O 84%", "motion": "stretches Cr–O"}, {"frequency_cm-1": 575, "symmetry": "Ag", "relative_intensity": null, "raman_active": true, "kinetic_energy": "O 100%", "motion": "stretches Cr–O"}, {"frequency_cm-1": 584, "symmetry": "Au", "relative_intensity": 54, "raman_active": false, "kinetic_energy": "O 85%", "motion": "stretches Cr–O"}, {"frequency_cm-1": 630, "symmetry": "Ag", "relative_intensity": null, "raman_active": true, "kinetic_energy": "O 99%", "motion": "stretches Co–O and Cr–O"}, {"frequency_cm-1": 675, "symmetry": "Ag", "relative_intensity": null, "raman_active": true, "kinetic_energy": "O 99%", "motion": "stretches Cr–O"}, {"frequency_cm-1": 712, "symmetry": "Ag", "relative_intensity": null, "raman_active": true, "kinetic_energy": "O 100%", "motion": "stretches Cr–O"}]}, "ground_state": {"method": "r²SCAN+U", "program": "dft", "energy_above_hull_meV_per_atom": 4, "magnetic_order": "ferrimagnetic"}, "notes_on_the_results": {"notes": ["The second strongest line, at 478 cm⁻¹, is 95% as strong as the strongest, so a small error could make them change places.", "The Born charges, as means over directions and each element's atoms, are 3.89 for Y, 2.77 for Co, 3.35 for Cr and −2.37 for O. A line's dipole needn't follow from the mean Born charges, since their principal values run from −3.34 to −1.52 for O."]}, "run_times": {"this_property": ["r²SCAN+U finite-difference Γ-point phonons with their ground state (20 atoms, 72 k-points, spin-polarised): 14 min on 16 vCPUs (AMD EPYC).", "r²SCAN+U single point with Berry-phase polarisation, 61 runs (20 atoms, 144 k-points, spin-polarised): 31 to 77 s each on 16 vCPUs (AMD EPYC), summing to 49 min.", "HSE06 single point (20 atoms, 24 k-points, spin-polarised): 5.2 min on 16 vCPUs (AMD EPYC).", "HSE06 DFPT permittivity and Born charges with their ground state (20 atoms, 24 k-points, further k-points of its own for the field's response, spin-polarised): 6.5 min on 32 vCPUs (AMD EPYC).", "Together these used 22 vCPU-hours."]}}